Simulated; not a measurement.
{"formula": "AgCu2PSe4", "space_group": "I-42m", "property": "point defect", "of": {"defect": "interstitial Ag"}, "method": {"name": "HSE06 supercell at one k-point, with the atoms held where r²SCAN left them after a search in PBEsol, and corrected for its size", "program": "VASP 6.6.1, with our DFT code for the band gap and the permittivities, and pydefect 0.10.1 for the correction", "known_error": "This sort of defect wasn't checked systematically, but donors' levels deeper than 0.1 eV were 0.3 eV from measured ones on average, and anion vacancies' 0.5 eV."}, "notes": ["Where Ag has a partly filled d or f shell, its levels are less sure, since its structures and spins are r²SCAN's, and a hybrid too can misplace such a shell.", "Only its likeliest places were calculated, so a lower one may have been missed. Only the nearest neighbours are listed, so longer bonds may be left out.", "A shallow level's depth isn't the hybrid's own, since the model takes its mass and permittivity from the study in r²SCAN.", "The remaining notes are on the crystal's structure and ground state.", "r²SCAN puts Cu's and Ag's filled d levels too high, so such a compound's gap is typically 0.6 to 1.1 eV too narrow, and can close."], "caution": "Some of these results are doubtful; see the notes after them.", "values": {"host_band_gap_eV": 1.25, "stable_charges": [1, 0], "transition_levels": [{"charges": "+1/0", "above_valence_band_eV": 1.24, "below_conduction_band_eV": 0.01, "kind": "shallow donor"}]}, "structure": {"cell": {"a": 5.788, "c": 10.389}, "sites": [["Ag", "2a", 0, 0, 0], ["Cu", "4d", 0, 0.5, 0.25], ["P", "2b", 0, 0, 0.5], ["Se", "8i", 0.2214, 0.2214, 0.3693]], "relaxed_in": "r²SCAN", "starting_structure": "a calculated one from the Alexandria database"}, "ground_state": {"method": "r²SCAN", "program": "our DFT code", "energy_above_hull_meV_per_atom": 0, "magnetic_order": "none"}, "notes_on_the_results": {"notes": ["Charges from +3 to −1 were calculated, in a supercell of 48 atoms whose images lie 10.5 Å apart. There, at one mean-value k-point, away from Γ, VASP relaxed ten defect structures with PBEsol, and then, with r²SCAN, the best at each charge that the defect held. A relaxation stops, often at its first step in the second functional, once it is predicted to gain under 4 meV more in the first or 8 meV in the second, and that gain is counted. One that runs out of steps may have up to 50 meV left. The size correction (after Kumagai and Oba) uses a static permittivity of 12.1 to 12.3 by axis, from our DFT code's perturbation theory with r²SCAN. That functional gives this crystal a direct gap of only 0.53 eV, so the permittivity is a rough one, from a coarse k-mesh that avoids the points of high symmetry.", "VASP then ran HSE06 on three of the defect's structures and on the perfect cell, with the atoms held. Those are the states that were stable in r²SCAN or might become so, and the hybrid hasn't tested any other charge. The valence-band top is the perfect cell's highest level, moved by r²SCAN's step from its k-point to the true top, and the gap of 1.3 eV is HSE06's by our DFT code.", "As the Fermi level rises through the gap, the defect's charge goes from +1 to 0. (+1/0) is shallow: no deeper state of its electron was found, and a hydrogen-like model with a calculated band mass of 0.13 free-electron masses binds it by roughly 0.012 eV. No negative state was found to be stable in the gap (though the crossing (+1/−1) lies only 0.18 eV inside the conduction band).", "Counting from the valence-band top, the study from r²SCAN's energies, in the same gap, has (+1/−1) at 1.22 eV.", "At a charge of +1, it has 4 Se at 2.62 to 2.92 Å, 2 Cu at 2.68 to 2.74 Å and 1 Ag at 2.72 Å, and one Ag atom has moved 1.6 Å away from it."]}, "run_times": {"this_property": ["Our DFT code, r²SCAN single point (8 atoms, 75 k-points): 7 s on 4 vCPUs (AMD EPYC).", "Our DFT code, HSE06 single point with band energies (8 atoms, 5×5×5 k-mesh, bands at 4 k-points): 80 s on 16 vCPUs (AMD EPYC).", "Our DFT code, r²SCAN single point with band energies (8 atoms, 5×5×5 k-mesh, bands at 4 k-points): 10 s on 4 vCPUs (AMD EPYC).", "Our DFT code, r²SCAN DFPT permittivity and Born charges with their ground state (8 atoms, 75 k-points): 11 min on 4 vCPUs (AMD EPYC).", "Our DFT code, r²SCAN DFPT Γ-point phonons with their ground state (8 atoms, 75 k-points): 11 min on 16 vCPUs (AMD EPYC).", "pydefect, finite-size charge corrections, 12 runs: 2 to 3 s each on 4 vCPUs, summing to 29 s.", "Its runs, timed or not, include those on the perfect crystal, and the semilocal search for the defect's structures."]}}